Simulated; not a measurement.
{"formula": "NbMnIrGa", "space_group": "F-43m", "property": "optical response and colour of a metal", "method": {"name": "r²SCAN", "program": "dft", "known_error": "In our tests on 21 metals, its reflectance near 633 nm missed the measured one by 4 percentage points in the median, but by 19 to 28 in copper, TiN and AuAl₂, and in an earlier test by 38 in VN."}, "notes": ["The spectrum is that of independent particles, without local fields or spin–orbit coupling. The free electrons' damping isn't calculated, but taken as 0.1 eV. The transitions between bands are smeared by 0.1 eV, and their lifetimes, which would smooth peaks and dips, are left out.", "A reflectance is a flat surface's at normal incidence, and the colour is that of its mirror reflection in daylight. They and ε are means over polarisations. The film is free-standing and has that mean ε, and the sunlight is AM1.5G. The sphere is far smaller than the wavelength, and a value for a range is a mean over photon energy. The dip is the lowest clear local minimum from 390 to 750 nm, and its place is only rough.", "These are the figures of the magnetic order that is given, and can change much with that order. The plasma energy and colour can be far off if the moments are false. Its magnetic order, with its orbitals, has less symmetry than the structure, and so adds to any difference between polarisations. Domains, or warmth, would average that part out.", "The lowest plasmon is taken as the first energy at which ε₁ rises through zero with an ε₂ under 2, or under 5 if that zero is sharp. The strongest peak of energy loss can lie far higher. Over 8 eV ε₁ often grazes zero, so the plasmon can be many eV wide, and another zero could have counted. Its energy hasn't been tested against measurement.", "The remaining notes are on the crystal's structure and ground state.", "r²SCAN can give a metal moments that are too large, or that the real one lacks, and can choose the wrong order."], "caution": "The crystal's structure or ground state is in some doubt; see the notes after the results.", "structure": {"cell": {"a": 6.213}, "sites": [["Nb", "4a", 0, 0, 0], ["Mn", "4c", 0.25, 0.25, 0.25], ["Ir", "4d", 0.75, 0.75, 0.75], ["Ga", "4b", 0.5, 0.5, 0.5]], "relaxed_in": "r²SCAN", "starting_structure": "a calculated one from the Open Quantum Materials Database"}, "values": {"unscreened_plasma_energy_of_free_electrons_eV": 2.68, "lowest_plasmon_eV": 16.24, "interband_onset_eV": null, "reflectance_percent": {"450 nm": 45, "550 nm": 52, "633 nm": 48, "650 nm": 48}, "permittivity_at_633_nm": {"ε1": 12, "ε2": 19}, "dip_in_reflectance": {"wavelength_nm": 460, "reflectance_percent": 45}, "interband_ε2": {"0.5 eV": 58, "0.75 eV": 30, "1 eV": 27, "1.25 eV": 26, "1.5 eV": 21, "2 eV": 20, "3 eV": 22, "5 eV": 14}, "colour_CIELAB": {"L*": 77, "a*": -4, "b*": 4, "C*": 6}, "sunlight_absorbed_by_an_opaque_piece_percent": 47, "daylight_through_a_10_nm_film_percent": 19, "width_of_hyperbolic_range_eV": null, "absorption_of_a_small_sphere_in_water_um2_per_um3": {"400 to 700 nm": 9.5, "700 to 1350 nm": 4.9}, "mean_interband_ε2_from_800_to_2500_nm": 30}, "ground_state": {"method": "r²SCAN", "program": "dft", "energy_above_hull_meV_per_atom": 121, "magnetic_order": "antiferromagnetic"}, "notes_on_the_results": {"notes": ["The free electrons' plasma energy is 2.68 eV (2.8 along a, 2.8 along b and 2.5 along c). The mean ε₁ first rises through zero at 0.17 eV, but with an ε₂ of 272 that is too damped to count as a plasmon. The lowest zero that is sharp, or has little loss, is the plasmon at 16.24 eV.", "Up to 8 eV, the mean ε₂ of the transitions between bands has local peaks of 24 at 2.2 eV and 25 at 3.2 eV. It is already over 1 at 0.3 eV, the lowest energy that is looked at, so no onset is given. A clear window, in which it stays under 1 just above the plasmon, is looked for only where the plasmon lies under 5 eV.", "At 633 nm, depending on the polarisation, the reflectance runs from 45 to 49%, a contrast of 4 points.", "Between 0.5 and 5 eV, a small sphere of it in water absorbs with its most prominent peak at 2.60 eV, where its cross-section for each volume is 12 μm² per μm³ and ε is 5.0 + 18i for the polarisation that absorbs most. By 5 eV that cross-section has risen further, to 38. The sphere's plasmon needs ε₁ near −3.5 and a small ε₂.", "From 4.09 eV to 4.44 eV, ε₁ is negative for one polarisation and positive for another, and that is the widest of several such stretches. But to count as hyperbolic it has to be larger in size than ε₂ in both, and no such range is 0.05 eV wide. Within that stretch it comes nearest at 4.33 eV, where ε is −0.49 + 16i along c and 0.50 + 16i along b.", "The order of its spins splits polarisations that the structure makes alike, so its contrast between polarisations and any hyperbolic range may owe something to that order, and aren't given as values.", "The remaining notes are on the crystal's structure and ground state.", "In its magnetic order, a distortion strains the crystal by up to 2.1%, which is averaged out in the structure that is given."]}, "run_times": {"this_property": ["r²SCAN single point with independent-particle optics (8 atoms, 720 k-points, 180-point k-mesh for the optics, 126 bands, k·p interpolation between the k-points, spin-polarised): 4.6 min on 4 vCPUs (Intel Xeon)."]}}